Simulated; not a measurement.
{"formula": "BaPTe3", "space_group": "P2_1/c", "property": "band gap under pressure", "method": {"name": "r²SCAN+rVV10, from cells of slightly less and more volume with the shape and atoms relaxed, at 0 K", "program": "dft", "known_error": "In our tests of r²SCAN on nine mostly stiff crystals without moments, the gap's dE/d ln V was on average 1.0 eV from the measured one and its dE/dP 7 meV per GPa, though a soft crystal's error per GPa can be many times that."}, "notes": ["The slopes leave out spin–orbit coupling, which can change them.", "The remaining notes are on the crystal's structure and ground state.", "The gap in r²SCAN+rVV10 is typically 20 to 30% too narrow, by our tests."], "caution": "Some of these results are doubtful; see the notes after them.", "values": {"gap_slope_with_pressure_meV_per_GPa": -24.7, "gap_slope_with_log_volume_eV": 0.65, "least_direct_gap_slope_with_log_volume_eV": 0.71, "hydrostatic_bulk_modulus_GPa": 26.3}, "structure": {"cell": {"a": 7.745, "b": 8.346, "c": 13.169, "beta": 124.66}, "sites": [["Ba", "4e", 0.2212, 0.0903, 0.2531], ["P", "4e", 0.1023, 0.6046, 0.0579], ["Te", "4e", 0.1449, 0.1991, 0.9597], ["Te", "4e", 0.2718, 0.7159, 0.9617], ["Te", "4e", 0.3493, 0.5023, 0.2667]], "relaxed_in": "r²SCAN+rVV10", "starting_structure": "a calculated one from the Alexandria database"}, "ground_state": {"method": "r²SCAN+rVV10", "program": "dft", "energy_above_hull_meV_per_atom": 16, "band_gap_eV": 1.35, "band_gap_with_spin_orbit_eV": 1.29, "magnetic_order": "none"}, "notes_on_the_results": {"notes": ["With 2% less and more volume (steps of 0.02 in ln V), and the shape and atoms relaxed, the pressure changes by +0.56 and −0.50 GPa, which is a bulk modulus of 26.3 GPa. Each 1% of volume changes a by 0.28%, b by 0.45% and c by 0.27%, and the angles too.", "The r²SCAN+rVV10 gap changes by −13 meV when squeezed and by +13 meV when stretched, so dE/d ln V is 0.65 eV and dE/dP is −24.7 meV per GPa.", "The least direct gap changes by −14 meV when squeezed and by +14 meV when stretched, so its dE/d ln V is 0.71 eV and its dE/dP is −26.9 meV per GPa.", "A slope of under 1 eV in the volume is within the method's error, so even its sign is unsure."]}, "run_times": {"this_property": ["r²SCAN+rVV10 relaxation in a fixed cell, 9 runs (20 atoms, 60 k-points): from 21 s (1 step) to 85 s (5 steps) on 16 vCPUs, summing to 5.8 min.", "r²SCAN+rVV10 single point with band energies, 3 runs (20 atoms, 18 k-points, bands at 51 k-points): 12 to 24 s each on 16 vCPUs, summing to 52 s.", "Together these used 1.8 vCPU-hours."]}}